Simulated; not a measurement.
{"title": "Ti dissolved in θ-TaN", "series": ["Guests in θ-TaN, between the sites", "Guests in θ-TaN, on the Ta site", "Ti in conducting nitrides, between the sites", "Ti in conducting nitrides, on a metal's site"], "method": "Plane-wave PAW DFT in our DFT code, in a neutral periodic cell of the ideal crystal, of fixed size, at 0 K, with no zero-point energy or spin–orbit coupling. The learned potential PET-OMat-S 1.0 proposed starting structures, and gives none of the values. r²SCAN relaxed them with quicker settings: a 2×2×2 k-mesh, a smearing of 0.2 eV, coarser grids, larger cores for a host's late metals, and plane waves that fade out around 390 eV. r²SCAN's energies are single points at those structures, on a 6×6×6 mesh (interpolated from a coarser one) with that cutoff at 510 eV and a search for lower electronic and magnetic states, and are extrapolated from a smearing of 0.1 eV to none. PBEsol, RPBE and optB86b-vdW gave single points on the coarse mesh, with spin only where r²SCAN has moments and with those structures stretched to each one's own lattice, and take r²SCAN's correction for the mesh. Tantalum has 13 valence electrons.", "definitions": "A solution energy is that of putting one guest atom in the crystal, and is positive where that costs energy. The guest comes from hexagonal close-packed Ti. A removed host atom goes to a reservoir at either of two limits. Each is where the host meets that pure element (body-centred cubic Ta; N₂ gas) or, if that comes first, where the other element's vacancies cost nothing. Each method has its own limits, which are named as in r²SCAN. These are outer bounds, which ignore antisites, the host's other compounds and any that the guest would form. A relaxation volume is by how much the defect would swell the crystal at a fixed shape (which the bulk modulus also assumes), from the cell's pressure. The strain energy is roughly what that swelling would take off the solution energy, and hasn't been taken off. A route's highest saddle includes the making of any vacancy, and so is its activation energy in equilibrium, along its easiest direction. Routes and sites that aren't listed aren't compared, and may be lower.", "known_errors": "These solution energies haven't been checked against measurements. Interstitials' barriers in compounds haven't been checked against measurements. In compounds, activation energies were on average 51% off the measured ones, and 9 of 10 were too high. That misses our mark for the values. In tests, a final mesh 1.6 times as dense moved 9 solution energies by 0.03 eV on average (0.9% of their size, and 0.06 eV at most). Cells of twice the size moved 15 solution energies by 0.05 eV on average (1.4% of their size, and 0.19 eV at most). VASP in our DFT code's place moved 9 solution energies by 0.01 eV on average (0.3% of their size, and 0.03 eV at most).", "doubts": ["Some of these results are doubtful; see the notes after them."], "host": {"name": "θ-TaN", "structure": "WC type", "space_group": "P-6m2 (187)", "r²SCAN lattice constants, Å": [2.936, 2.936, 2.885], "r²SCAN bulk modulus, GPa": 357, "supercell": "128 sites, at least 11.54 Å from their images", "formation energy, eV per atom": {"r²SCAN": -1.33, "PBEsol": -1.33, "RPBE": -0.94, "optB86b-vdW": -1.33}, "r²SCAN mean Bader charges, e": {"Ta": 1.66, "N": -1.66}, "r²SCAN chemical potentials, in eV from the pure elements'": {"Ta-rich": {"Ta": 0.0, "N": -2.65}, "N-rich": {"Ta": -2.65, "N": 0.0}}}, "sites": {"on the Ta site": {"solution energy, eV": {"against pure Ta": {"r²SCAN": -0.75, "PBEsol": -0.73, "RPBE": -0.75, "optB86b-vdW": -0.76}, "Ta-rich": {"r²SCAN": -0.75, "PBEsol": -0.73, "RPBE": -0.75, "optB86b-vdW": -0.76}, "N-rich": {"r²SCAN": -3.4, "PBEsol": -3.4, "RPBE": -2.64, "optB86b-vdW": -3.43}}, "agreement": "r²SCAN, PBEsol, RPBE and optB86b-vdW put its value against pure Ta from -0.76 to -0.73 eV, a spread of 4% of r²SCAN's value.", "in r²SCAN": {"guest's nearest atoms' distances, Å": {"N": [2.23, 2.23, 2.23, 2.23, 2.23, 2.23], "Ta": [2.86, 2.86]}, "guest's Bader charge, e": 1.55, "guest's Bader volume, Å³": 8.6, "guest's moment, μB": 0.0, "relaxation volume, Å³": -1.8, "those distances in the perfect crystal, Å": {"N": [2.23, 2.23, 2.23, 2.23, 2.23, 2.23], "Ta": [2.88, 2.88]}, "guest's distance from the site, Å": 0.0, "largest move of a host atom, Å": 0.03, "strain energy of the fixed cell, eV": 0.0, "atoms around the guest (x y z from it, Å)": "N 1.47 -0.85 1.45; N -1.47 -0.85 -1.45; N 1.47 -0.85 -1.45; N 0.00 1.70 1.45; N -1.47 -0.85 1.45; N 0.00 1.70 -1.45; Ta 0.00 0.00 -2.86; Ta 0.00 0.00 2.86; Ta 1.46 2.53 0.00; Ta -2.92 0.00 0.00; Ta -1.46 2.53 0.00; Ta 1.46 -2.53 0.00; Ta -1.46 -2.53 0.00; Ta 2.92 0.00 0.00"}}, "added, as an interstitial": {"solution energy, eV": {"r²SCAN": 11.06, "PBEsol": 10.81, "RPBE": 10.23, "optB86b-vdW": 10.65}, "agreement": "r²SCAN, PBEsol, RPBE and optB86b-vdW put it from 10.23 to 11.06 eV, a spread of 8% of r²SCAN's value.", "in r²SCAN": {"form": "The guest lies off the sites, 0.93 Å from the nearest. Empty or shared sites: Ta (0.9 Å from the guest), Ta (3.8 Å from the guest). An atom of Ta (2.3 Å from the guest) lies off the sites, 1.99 Å from an atom of N. An atom of Ta (4.7 Å from the guest) lies off the sites, 1.93 Å from an atom of N.", "guest's nearest atoms' distances, Å": {"N": [1.9, 2.06, 2.06], "Ta": [2.24, 2.32]}, "guest's Bader charge, e": 1.19, "guest's Bader volume, Å³": 8.7, "guest's moment, μB": 0.0, "relaxation volume, Å³": 26.8, "atoms around the guest (x y z from it, Å)": "N -1.59 -0.92 0.47; N 0.28 1.93 0.66; N 1.81 -0.73 0.65; Ta 0.45 0.25 2.18; Ta 0.22 0.13 -2.31; N -1.52 -0.87 -2.35; Ta -1.31 -2.45 -0.92; Ta -2.78 0.10 -0.92; Ta 1.70 -2.40 -0.88; Ta -1.23 2.68 -0.86; N 1.95 -0.86 -2.33; N 0.23 2.15 -2.31; Ta 3.16 0.12 -0.88; Ta 1.68 2.68 -0.85; N -2.71 1.81 0.55; N 0.21 -3.26 0.54; Ta -2.71 0.11 1.96; Ta -1.26 -2.41 1.95", "strain energy of the fixed cell, eV": 0.58}}}, "compared": {"Ta-rich": {"lowest of these sites": {"r²SCAN": "Ta site", "PBEsol": "Ta site", "RPBE": "Ta site", "optB86b-vdW": "Ta site"}, "each route's highest saddle over the guest on its lowest site, eV": {"as an interstitial": {"r²SCAN": 14.12, "PBEsol": 13.62, "RPBE": 13.45, "optB86b-vdW": 13.5}, "by Ta vacancies": {"r²SCAN": 7.19, "PBEsol": 7.24, "RPBE": 6.4, "optB86b-vdW": 7.17}}, "lowest of these routes": {"r²SCAN": "by Ta vacancies", "PBEsol": "by Ta vacancies", "RPBE": "by Ta vacancies", "optB86b-vdW": "by Ta vacancies"}}, "N-rich": {"lowest of these sites": {"r²SCAN": "Ta site", "PBEsol": "Ta site", "RPBE": "Ta site", "optB86b-vdW": "Ta site"}, "each route's highest saddle over the guest on its lowest site, eV": {"as an interstitial": {"r²SCAN": 16.78, "PBEsol": 16.29, "RPBE": 15.34, "optB86b-vdW": 16.16}, "by Ta vacancies": {"r²SCAN": 4.54, "PBEsol": 4.57, "RPBE": 4.51, "optB86b-vdW": 4.5}}, "lowest of these routes": {"r²SCAN": "by Ta vacancies", "PBEsol": "by Ta vacancies", "RPBE": "by Ta vacancies", "optB86b-vdW": "by Ta vacancies"}}}, "notes_on_the_results": {"doubts": ["The route as an interstitial has doubts, which its own record lists.", "The route by Ta vacancies has doubts, which its own record lists."]}, "run_times": ["r²SCAN relaxation of the perfect supercell, in our DFT code (128 atoms): 56 s on 16 vCPUs (AMD EPYC).", "r²SCAN single points at the full cutoff, on the fine mesh with a search for lower electronic states, and on the coarse mesh, in our DFT code, 3 runs (128 to 129 atoms): 532 to 1,289 s each on 16 vCPUs (AMD EPYC).", "single points in PBEsol, RPBE, optB86b-vdW, in our DFT code, 3 runs (128 to 129 atoms): 117 to 2,210 s each on 8 vCPUs (AMD EPYC).", "relaxations of a reference crystal or molecule in each functional, in our DFT code, 8 runs (1 to 2 atoms): 5 to 23 s each on 8 vCPUs (AMD EPYC).", "a search for single sites' forms with the learned potential PET-OMat-S 1.0, which only proposes structures (128 atoms): 57 s on 4 vCPUs (AMD EPYC).", "r²SCAN relaxations of one site, in our DFT code (128 atoms): 307 s on 8 vCPUs (AMD EPYC).", "a search for forms and paths with the learned potential PET-OMat-S 1.0, which only proposes structures (129 atoms): 2,651 s on 8 vCPUs (AMD EPYC).", "a stretch of the search for the lowest path, which is many r²SCAN relaxations and elastic bands, in our DFT code, 10 runs (129 atoms): 4 to 11,945 s each on 16 vCPUs (AMD EPYC, Intel Xeon).", "r²SCAN single points at the full cutoff, on the fine mesh with a search for lower electronic states, and on the coarse mesh, in our DFT code, 3 runs (129 atoms): 356 to 896 s each on 32 vCPUs (AMD EPYC, Intel Xeon).", "single points in HSE06, in our DFT code (129 atoms): 160 s on one H100."]}